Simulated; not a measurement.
{"formula": "ScInSe2", "space_group": "R3m", "property": "refractive index and optical absorption", "method": {"name": "r²SCAN+rVV10 by independent particles, moved to HSE06's gap, without excitons, local fields, phonons or spin–orbit coupling", "program": "dft", "known_error": "In our tests on 54 crystals with direct gaps over 1.2 eV, it missed the refractive index measured below the gap by 3% on average, while Abbe numbers were about a quarter too high, and absorption near the edge was often only half the measured."}, "notes": ["Coordinates of k are in the reciprocal axes of the conventional cell."], "caution": "Some of these results are doubtful; see the notes after them.", "structure": {"cell": {"a": 3.869, "c": 23.193}, "sites": [["Sc", "3a", 0, 0, 0], ["In", "3a", 0, 0, 0.168], ["Se", "3a", 0, 0, 0.3999], ["Se", "3a", 0, 0, 0.6007]], "relaxed_in": "r²SCAN+rVV10", "starting_structure": "a calculated one from the Alexandria database"}, "values": {"refractive_index_at_long_wavelengths": 3.16, "electronic_permittivity": 9.97, "refractive_index_at_589_nm": 3.88, "refractive_index_at_589_nm_by_polarisation": {"across c": 3.73, "along c": 4.16}, "birefringence_at_long_wavelengths": 0.212, "birefringence_at_589_nm": 0.429, "abbe_number": null, "onset_of_direct_absorption_at_1_per_μm_eV": 2.19, "onset_above_band_gap_eV": 1.79, "onset_of_direct_absorption_at_10_per_μm_eV": 2.33, "direct_absorption_at_589_nm_per_μm": 0.6, "efficiency_of_an_ideal_solar_cell_0.5_μm_thick_by_direct_absorption_percent": 1.3}, "ground_state": {"method": "r²SCAN+rVV10", "program": "dft", "energy_above_hull_meV_per_atom": 45, "magnetic_order": "none"}, "notes_on_the_results": {"notes": ["Every transition is moved up by 0.60 eV, which makes the least direct gap 1.75 eV, as in HSE06. The band gap in HSE06 is 0.40 eV, and without phonons nothing is absorbed between the two.", "The transition across r²SCAN+rVV10's least direct gap, at the zone-boundary point k = (0, 0, 1.5), is weak: its Kane energy 2|p|²/m is 0.13 eV, as a mean over polarisations (0.20 across c and 0.00 along c). That is summed over the 2 transitions within about 0.03 eV of the lowest. The first transition at that point whose mean Kane energy is 1 eV or more lies 1.26 eV higher.", "Direct absorption that is under 1 per μm, but can still matter in a thick piece, begins at the least direct gap of 1.75 eV.", "Some polarisation reaches 1 per μm at 2.11 eV, and at 2.28 eV all of them do, a spread of 0.17 eV. By axis, it is first reached at 2.28 eV across c and 2.11 eV along c.", "Up to 9 eV, the mean ε₂, smoothed, has peaks of 15 at 3.6 eV and 15 at 5.0 eV.", "Light of 589 nm lies above the direct gap, so the index there is the real part of a complex one, which we haven't tested and which can change fast with the wavelength. The mean index rises by 0.5221 from 656 to 486 nm, for an Abbe number of 5.5, which doesn't count, since the crystal absorbs at or near those wavelengths.", "Sunlight (AM1.5G) offers 67.0 mA/cm² above the band gap of 0.40 eV, of which a film 500 nm thick on a mirror, with no reflection at its front, absorbs 12.6. With only the radiative loss of a perfect absorber with that gap, a film's efficiency would be 1.3%. That counts only direct absorption. With so indirect a gap a real film also absorbs with a phonon's help, as silicon does, and could be far more efficient.", "The onsets share the error of HSE06's gap. In our tests on 27 semiconductors to which it gave under 1 eV, HSE06 missed the measured gap by 0.2 eV on average.", "The remaining notes are on the crystal's structure and ground state.", "Another structure of this formula, one built by analogy with a form of TlScSe₂, in space group R-3m, lies 10 meV per atom below the crystal.", "In r²SCAN+rVV10, a gap as narrow as this crystal's is often half the real one, or less."]}, "run_times": {"this_property": ["HSE06 single point with band energies (4 atoms, 196 k-points, bands at 2 k-points): 33 s on 16 vCPUs (AMD EPYC).", "r²SCAN+rVV10 single point with independent-particle optics, 2 runs (4 atoms, 432 k-points): 15 s (1 k-point for the optics, 12 empty bands) and 3.9 min (24 empty bands) on 4 vCPUs (AMD EPYC).", "Together these used 26 vCPU-minutes."]}}